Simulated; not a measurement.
{"formula": "Bi2NiO6", "space_group": "P4_2/mnm", "property": "surface energy and work function", "of": {"face": "(1 0 0)", "termination": "3 O, with Bi2Ni at 0.93 Å beneath it as cut"}, "method": {"name": "r²SCAN on a slab", "program": "dft", "known_error": "In our r²SCAN tests on four faces of Fe and Ni, work functions were 0.25 to 1.0 eV too low, and Fe's mean surface energy matched measurement; other magnets' are untested."}, "notes": ["The slab was started in the crystal's magnetic order, and no other was tried at the face.", "The surface stress is rough: in our test on one face of a metal, it went from 0.8 to 1.9 N/m with the mesh and the thickness.", "The moments are sizes, for each element's outermost atoms, however deep those lie. Each is within a sphere whose radius is about 0.4 of its atom's shortest bond, so a change in that bond at the face changes the value by that alone.", "The cut breaks 8.5 Bi–O (2.12 Å) and 4.3 Ni–O (2.03 Å) bonds per nm², for the two new faces together.", "The slab's atoms weren't shaken in DFT, so any distortion that orders the orbitals at the face may have been missed. In our tests with a U on six faces whose ions have a choice of orbitals, shaking lowered two surface energies, by 12 and 23%.", "The slab is bare and stoichiometric. A learned potential (PET-OMat) chose its cut and starting positions, from which r²SCAN relaxed it. A reconstruction may have been missed, and no other thickness was tried.", "The values leave out spin–orbit coupling.", "The remaining notes are on the crystal's structure and ground state.", "Without a U, r²SCAN can turn an insulating oxide or halide with moments into a metal.", "r²SCAN can give a metal moments that are too large, or that the real one lacks, and can choose the wrong order."], "caution": "Some of these results are doubtful; see the notes after them.", "values": {"surface_energy_J_per_m2": 1.03, "work_function_eV": 6.76, "tensile_surface_stress_averaged_over_directions_N_per_m": 1.5, "outer_atoms_move_out_from_slab_middle_A": {"O": {"least": -0.01, "greatest": 0.17}}, "moment_within_spheres_of_topmost_atoms_μB": {"Ni": 0.88}, "their_moment_within_spheres_in_the_crystal_μB": {"Ni": 1.59}}, "structure": {"cell": {"a": 4.818, "c": 9.725}, "sites": [["Bi", "4e", 0, 0, 0.3331], ["Ni", "2a", 0, 0, 0], ["O", "4f", 0.2975, 0.2975, 0], ["O", "8j", 0.3107, 0.3107, 0.3388]], "relaxed_in": "r²SCAN", "starting_structure": "a calculated one from the Materials Project", "slab": {"atoms": 72, "thickness_A": 19.3, "surface_cell": {"a": 4.82, "b": 9.72, "gamma": 90.0}}}, "ground_state": {"method": "r²SCAN", "program": "dft", "energy_above_hull_meV_per_atom": 56, "magnetic_order": "antiferromagnetic"}, "notes_on_the_results": {"notes": ["In r²SCAN+U (U = 2.4 eV on Ni) the crystal has a gap of 0.11 eV. Here it's relaxed and cut without the U, which our slabs keep only for closed shells, or for magnets with a clear gap. The slab's d or f electrons may still have settled in other orbitals than the crystal's, which isn't checked directly.", "The remaining notes are on the crystal's structure and ground state.", "Spin–orbit coupling takes the ground state's density of states at the Fermi level from 0.13 to 0.00 per eV per atom."]}, "run_times": {"this_property": ["The learned potential PET-OMat, first guess at the structure, which DFT may not use (36 atoms): 11 s on 4 vCPUs (AMD EPYC).", "The learned potential PET-OMat, screening and relaxations of candidate slabs, 6 runs: from 12 s (at most 96 atoms) to 6.7 min (at most 150 atoms, 6 faces) on 16 vCPUs (Intel Xeon), summing to 14 min.", "r²SCAN relaxation in a fixed cell, 4 runs (spin-polarised, cell with vacuum): from 5.4 min (108 atoms, 12 k-points, 8 steps) to 17 min (72 atoms, 32 k-points, 17 steps) on 16 vCPUs (AMD EPYC), summing to 35 min.", "r²SCAN single point, 2 runs (spin-polarised, cell with vacuum): 5.7 min (108 atoms, 24 k-points) and 6.0 min (72 atoms, 72 k-points) on 32 vCPUs (AMD EPYC).", "r²SCAN single point, 5 runs (spin-polarised): from 2.2 min (36 atoms, 504 k-points) to 7.4 min (72 atoms, 72 k-points, cell with vacuum) on 16 vCPUs (AMD EPYC), summing to 24 min.", "r²SCAN single point with band energies (72 atoms, 72 k-points, bands at 22 k-points, spin-polarised, cell with vacuum): 7.3 min on 32 vCPUs (AMD EPYC).", "Together these used 30 vCPU-hours.", "These runs were for 4 cuts of its faces together."]}}